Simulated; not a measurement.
{"formula": "Mg3AuN", "space_group": "Pm-3m", "property": "optical response and colour of a metal", "method": {"name": "r²SCAN", "program": "dft", "known_error": "In our tests on 21 metals, its reflectance near 633 nm missed the measured one by 4 percentage points in the median, but by 19 to 28 in copper, TiN and AuAl₂, and in an earlier test by 38 in VN."}, "notes": ["The spectrum is that of independent particles, without local fields or spin–orbit coupling. The free electrons' damping isn't calculated, but taken as 0.1 eV. The transitions between bands are smeared by 0.1 eV, and their lifetimes, which would smooth peaks and dips, are left out.", "A reflectance is a flat surface's at normal incidence, and the colour is that of its mirror reflection in daylight. They and ε are means over polarisations. The film is free-standing and has that mean ε, and the sunlight is AM1.5G. The sphere is far smaller than the wavelength, and a value for a range is a mean over photon energy. The dip is the lowest clear local minimum from 390 to 750 nm, and its place is only rough.", "r²SCAN puts the filled d bands of Au too high, so any transitions from them begin too low, in a true metal by some tenths of an eV.", "The lowest plasmon is taken as the first energy at which ε₁ rises through zero with an ε₂ under 2, or under 5 if that zero is sharp. The strongest peak of energy loss can lie far higher. Over 8 eV ε₁ often grazes zero, so the plasmon can be many eV wide, and another zero could have counted. Its energy hasn't been tested against measurement."], "structure": {"cell": {"a": 4.231}, "sites": [["Mg", "3c", 0, 0.5, 0.5], ["Au", "1a", 0, 0, 0], ["N", "1b", 0.5, 0.5, 0.5]], "relaxed_in": "r²SCAN", "starting_structure": "a calculated one from the Open Quantum Materials Database"}, "values": {"unscreened_plasma_energy_of_free_electrons_eV": 5.11, "lowest_plasmon_eV": 8.92, "interband_onset_eV": null, "reflectance_percent": {"450 nm": 28, "550 nm": 69, "633 nm": 71, "650 nm": 71}, "permittivity_at_633_nm": {"ε1": -11, "ε2": 9.4}, "dip_in_reflectance": {"wavelength_nm": 440, "reflectance_percent": 25}, "interband_ε2": {"0.5 eV": 32, "0.75 eV": 22, "1 eV": 20, "1.25 eV": 30, "1.5 eV": 20, "2 eV": 8.2, "3 eV": 5.6, "5 eV": 5.7}, "plasmonic_quality_−ε1/ε2_at_633_nm": 1.2, "colour_CIELAB": {"L*": 85, "a*": -6, "b*": 39, "C*": 40}, "sunlight_absorbed_by_an_opaque_piece_percent": 37, "daylight_through_a_10_nm_film_percent": 54, "absorption_of_a_small_sphere_in_water_um2_per_um3": {"400 to 700 nm": 36, "700 to 1350 nm": 5.5}, "mean_interband_ε2_from_800_to_2500_nm": 24}, "ground_state": {"method": "r²SCAN", "program": "dft", "energy_above_hull_meV_per_atom": 81, "magnetic_order": "none"}, "notes_on_the_results": {"notes": ["The mean ε₁ first rises through zero at 2.73 eV, but with an ε₂ of 4.2 that is too damped to count as a plasmon. With such a loss a zero counts only if its width is under a fifth of its energy, and this one's width is 1.17 eV. The lowest zero that is sharp, or has little loss, is the plasmon at 8.92 eV.", "Up to 8 eV, the mean ε₂ of the transitions between bands has local peaks of 32 at 0.5 eV, 30 at 1.3 eV, 9.1 at 3.7 eV and 6.6 at 5.5 eV. It is already over 1 at 0.3 eV, the lowest energy that is looked at, so no onset is given. A clear window, in which it stays under 1 just above the plasmon, is looked for only where the plasmon lies under 5 eV.", "Between 0.5 and 5 eV, a small sphere of it in water absorbs with its most prominent peak at 2.44 eV, where its cross-section for each volume is 78 μm² per μm³ and ε is −3.3 + 3.3i. The sphere's plasmon needs ε₁ near −3.5 and a small ε₂."]}, "run_times": {"this_property": ["r²SCAN single point with independent-particle optics (5 atoms, 864 k-points, 53 bands, k·p interpolation between the k-points): 13 s on 4 vCPUs (AMD EPYC)."]}}